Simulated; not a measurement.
{"formula": "BaNd2Ti3O10", "space_group": "P2_1/m", "property": "relaxed structure and ground state", "method": {"name": "r²SCAN+rVV10", "program": "our DFT code", "in_general": "The crystal is relaxed with density functional theory in our DFT code, a plane-wave PAW code, using r²SCAN+rVV10, with spin. That is r²SCAN, a meta-GGA functional, with the nonlocal rVV10 term for dispersion forces. DFT starts from a learned potential's guess (PET-MAD or PET-OMat) where that lies near the starting structure, and from the starting structure too where the guess goes far. A few collinear magnetic orders are tried wherever a moment survives, and the relaxation keeps the starting symmetry unless such an order lowers it. All this is at 0 K, for perfectly ordered crystals, without zero-point energy, spin–orbit coupling or a Hubbard U.", "caveats": ["Holding 4f in the core leaves false steps in formation energy. Beyond La's own error against measurement, our sesquioxides in plain r²SCAN are bound too weakly by 0.4 eV for each Pr, 0.25 for Nd and 0.1 for Sm, and too strongly by up to 0.1 for Tb to Er and 0.2 for Tm.", "The steps are smaller in alloys. The energy above competing phases mostly cancels these steps. A frozen 4f shell overstates the lanthanides' contraction. In our r²SCAN tests against measured cells, insulators' volumes were typically 2% too large with Pr or Nd and 1 to 2% too small with Dy to Tm, against 0.5% too large with Y, La or Lu.", "Our PAW files hold the 4f electrons of Nd in the core, as those of a trivalent ion, so its 4f moments and levels are left out unless a method treats that shell by name."]}, "notes": ["Nd is calculated as trivalent, with its 4f electrons held in the core, so their moment and levels are left out. Its PAW file is pslibrary's, regenerated by Quantum ESPRESSO 7.5's atomic code with an added f projector that was set by agreement with VASP.", "Holding 4f in the core leaves false steps in formation energy. Beyond La's own error against measurement, our sesquioxides in plain r²SCAN are bound too weakly by 0.4 eV for each Pr, 0.25 for Nd and 0.1 for Sm, and too strongly by up to 0.1 for Tb to Er and 0.2 for Tm. Gd's and Lu's, with 4f in the valence, are 0.15 and 0.2 too weak on that scale. The steps are smaller in alloys. The energy above competing phases mostly cancels these steps. A frozen 4f shell overstates the lanthanides' contraction. In our r²SCAN tests against measured cells, insulators' volumes were typically 2% too large with Pr or Nd and 1 to 2% too small with Dy to Tm, against 0.5% too large with Y, La or Lu."], "structure": {"cell": {"a": 7.676, "b": 7.603, "c": 14.385, "beta": 97.56}, "sites": [["Ba", "2e", 0.1365, 0.25, 0.5173], ["Ba", "2e", 0.6317, 0.25, 0.5475], ["Nd", "2e", 0.2268, 0.25, 0.8484], ["Nd", "2e", 0.292, 0.25, 0.1482], ["Nd", "2e", 0.7089, 0.25, 0.8456], ["Nd", "2e", 0.801, 0.25, 0.1479], ["Ti", "2a", 0, 0, 0], ["Ti", "2b", 0.5, 0, 0], ["Ti", "4f", 0.0708, 0.5004, 0.2916], ["Ti", "4f", 0.4231, 0.5043, 0.7057], ["O", "2e", 0.0803, 0.25, 0.2856], ["O", "2e", 0.4161, 0.25, 0.7215], ["O", "2e", 0.5604, 0.25, 0.2521], ["O", "2e", 0.5558, 0.25, 1.0233], ["O", "2e", 0.9333, 0.25, 0.9813], ["O", "2e", 0.9466, 0.25, 0.7528], ["O", "4f", 0.0471, 0.0424, 0.132], ["O", "4f", 0.0899, 0.5408, 0.4125], ["O", "4f", 0.186, 0.5076, 0.7453], ["O", "4f", 0.2473, 0.0583, 0.9909], ["O", "4f", 0.3186, 0.512, 0.2707], ["O", "4f", 0.3857, -0.0036, 0.5832], ["O", "4f", 0.4862, 0.4651, 0.8683]], "relaxed_in": "r²SCAN+rVV10", "starting_structure": "a calculated one from the Materials Project", "before_relaxation": {"space_group": "P2_1/m", "cell": {"a": 7.785, "b": 7.676, "c": 14.544, "beta": 97.55}, "sites": [["Ba", "2e", 0.1287, 0.25, 0.5058], ["Ba", "2e", 0.6348, 0.25, 0.5336], ["Nd", "2e", 0.215, 0.25, 0.8518], ["Nd", "2e", 0.2931, 0.25, 0.1675], ["Nd", "2e", 0.7051, 0.25, 0.844], ["Nd", "2e", 0.7847, 0.25, 0.1351], ["Ti", "2a", 0, 0, 0], ["Ti", "2b", 0.5, 0, 0], ["Ti", "4f", 0.0672, 0.5019, 0.2904], ["Ti", "4f", 0.4213, 0.5004, 0.7055], ["O", "2e", 0.0934, 0.25, 0.2939], ["O", "2e", 0.4216, 0.25, 0.7476], ["O", "2e", 0.5551, 0.25, 0.286], ["O", "2e", 0.5552, 0.25, 0.9846], ["O", "2e", 0.9364, 0.25, 0.9782], ["O", "2e", 0.9505, 0.25, 0.7567], ["O", "4f", 0.0526, 0.048, 0.1316], ["O", "4f", 0.0849, 0.5487, 0.4103], ["O", "4f", 0.1874, 0.5154, 0.7486], ["O", "4f", 0.2447, 0.0459, 0.98], ["O", "4f", 0.3189, 0.5212, 0.2726], ["O", "4f", 0.382, 0.0331, 0.5838], ["O", "4f", 0.4913, 0.5337, 0.8681]]}}, "values": {"volume_Å3_per_atom": 13.01, "density_g_per_cm3": 5.82, "formation_energy_eV_per_atom": -3.601, "band_gap_eV": 2.78, "magnetic_order_without_4f_moments": "none"}, "notes_on_the_results": {"notes": ["Relaxed BaNd₂Ti₃O₁₀: space group P2_1/m, 64 atoms in the primitive cell, 13.01 Å³ per atom, 5.82 g/cm³", "Neighbours: Ba1 has 7 O (6 at 2.65 to 2.79 and 1 at 3.30 Å) [1 more O at 3.40 Å]. Ba2 has 9 O (6 at 2.65 to 2.79 and 3 at 3.16 to 3.18 Å) [1 more O at 3.56 Å]. Nd1 has 11 O (8 at 2.40 to 2.56 and 3 at 3.10 to 3.14 Å) [1 more O at 3.32 Å]. Nd2 has 11 O at 2.38 to 2.88 Å [1 more O at 3.41 Å]. Nd3 has 10 O at 2.40 to 2.95 Å [2 more O at 3.31 Å]. Nd4 has 12 O (8 at 2.39 to 2.72 and 4 at 3.07 to 3.08 Å) [distorted NdO₁₂ cuboctahedron]. Ti1 and Ti2 have 6 O at 1.90 to 1.98 Å [TiO₆ octahedron]. Ti3 and Ti4 have 6 O (5 at 1.75 to 2.00 and 1 at 2.30 to 2.34 Å) [TiO₆ octahedron, uneven bonds, angles 75 to 108°]. O1, O2 and O11 have 2 Ti at 1.91 to 1.97 Å (160 to 173° apart), 2 Nd at 2.45 to 2.72 Å and 1 Ba at 3.16 to 3.30 Å. O3, O6 and O9 have 2 Ti at 1.96 to 2.00 Å (143 to 148° apart) and 2 Nd at 2.38 to 2.53 Å. O4 has 2 Ti at 1.97 Å (150° apart) and 3 Nd (1 at 2.42, 1 at 2.88 and 1 at 2.95 Å). O5 has 2 Ti at 1.98 Å (148° apart) and 3 Nd (1 at 2.43, 1 at 2.72 and 1 at 3.14 Å). O7 has 2 Ti at 1.91 and 2.30 Å and 3 Nd (1 at 2.44, 1 at 2.50 and 1 at 2.90 Å). O8 and O12 have 1 Ti at 1.75 Å and 3 Ba at 2.65 to 2.79 Å. O10 has 2 Ti at 1.97 and 1.98 Å (153° apart) and 3 Nd (1 at 2.50, 1 at 2.68 and 1 at 3.07 Å). O13 has 2 Ti at 1.90 and 2.34 Å and 3 Nd (1 at 2.42, 1 at 2.56 and 1 at 2.78 Å). The shortest Nd–Ti distance is 3.32 Å, Ba–Ti 3.53 Å, Nd–Nd 3.71 Å, Ti–Ti 3.74 Å and Ba–Ba 3.77 Å.", "DFT ends in this structure from a learned potential's guess, which lay near the starting structure.", "Formation energy: −3.601 eV per atom, from bcc Ba (space group Im-3m), double hcp Nd (space group P6_3/mmc), ω-Ti (space group P6/mmm, lower in r²SCAN+rVV10 than its usual form) and O₂ molecules.", "Magnetism: no moments survive from a start with parallel spins. Nd's 4f moment is left out, since its 4f electrons are held in the core.", "Band gap (r²SCAN+rVV10): 2.78 eV. Whether it is direct is left open, since the calculated cell is nearly 2 copies of a smaller one, whose bands it folds together."]}, "run_times": {"this_calculation": ["The learned potential PET-OMat, first guess at the structure, which DFT may not use (64 atoms): 10 s on 4 vCPUs (Intel Xeon).", "Our DFT code, r²SCAN+rVV10 single point, 2 runs (64 atoms): 17 s (12 k-points, spin-polarised) and 40 s (48 k-points) on 16 vCPUs (AMD EPYC).", "Our DFT code, r²SCAN+rVV10 relaxation (64 atoms, 12 k-points, 9 steps): 50 s on 16 vCPUs (Intel Xeon).", "Our DFT code, r²SCAN+rVV10 single point with band energies, 2 runs (64 atoms, 12 k-points): 18 s (bands at 11 k-points) and 60 s (bands at 59 k-points) on 16 vCPUs.", "Together these used 50 vCPU-minutes."]}}